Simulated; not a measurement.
{"material": "HfO2 with La on 6.25% of the cation sites and Ta on 6.25% of the cation sites, stress-free", "wanted": "its permittivity, stiffness and piezoelectric constants", "series": ["Fluorite oxides with 2 La on cation sites and 2 Ta on cation sites, in a cell of 32 formula units, stress-free: the host changes", "HfO2 with 2 X on cation sites and 2 Ta on cation sites, in a cell of 32 formula units, stress-free: the element X changes", "HfO2 with 2 La on cation sites and 2 X on cation sites, in a cell of 32 formula units, stress-free: the element X changes", "HfO2 with n La on cation sites and n Ta on cation sites, in a cell of 32 formula units, stress-free: the number n changes"], "method": "Plane-wave PAW DFT in our DFT code, at 0 K, in a neutral periodic cell of 32 formula units, Hf28La2Ta2O64, with a smooth cutoff centred at 570 eV (510 in HSE06). Structures were searched with the learned potential PET-MAD, and relaxed on the forces of r²SCAN+rVV10. The cations are in one fixed quasi-random arrangement. The search for the tetragonal phase leans against forms in which Hf and Zr lose their eighth bond, so such a form can lie lower. The cell's edges are relaxed and its angles held, but for the monoclinic one. Values in r²SCAN, PBEsol, LDA and HSE06 are each relaxed again in that functional, on its own lattice. Gaps are between the last filled and the first empty level on four k-points that include Γ, after a search for lower electronic states. Optical permittivities and Born charges are by perturbation theory, on k-points that our DFT code refines. The ions' harmonic response, the stiffness and the Berry phases are by finite differences on the k-point (¼, ¼, ¼), and in HSE06 on those four points.", "definitions": "Permittivities are relative and at fixed strain, stiffnesses are at fixed field, and piezoelectric constants are the proper ones. All are those of one domain, with no part from moving walls, hopping defects or a change of phase. Axes 1, 2 and 3 are x, y and z, which lie along or near each cell's a, b and c. In the polar phase a is the long axis, and c points along the polarisation as counted from the fluorite structure. The tetragonal phase has a cell like the fluorite's, and its fourfold axis is that of its largest shift, which is usually a. d33f is along c, with the plane across it clamped. A mean is a third of the trace. The effective polar frequency is that at which one vibration with all the Born charges' strength would give the ions' part of the permittivity. The shifts are means along axis 3, for a field or a strain along it, and linearity is tested only there. Coordinations are Hoppe's effective ones.", "known_errors": ["Mean errors of r²SCAN+rVV10 against measurements at room temperature, with marks that were set beforehand: monoclinic and polar fluorites' static permittivity, 17% on 4 values (mark 25%); bulk yttria-stabilised zirconia's static permittivity, 21% on 4 values (mark 20%) and 44% on 1 change with doping, which misses; doped tetragonal and cubic films' static permittivity, 41% on 6 values (mark 25%), which misses; yttria-stabilised zirconia's optical permittivity, 9% on 1 value (mark 10%).", "For HfO2 and its alloys alone, the sizes were off by these amounts: static permittivity −31 to +145% (8 values).", "For ZrO2 and its alloys alone, the sizes were off by these amounts: static permittivity −11 to +27% (6 values); optical permittivity +9% (1 value).", "Laboratories differ by up to about half on these permittivities. Stiffnesses, piezoelectric constants, strained films and uncompensated vacancies weren't checked against measurements.", "Against denser k-meshes, in one or two doped cells, the semilocal permittivities, stiffnesses and e33 moved by 0.2% at most, and the shears' e by under 2%, but the one k-point splits tetragonal HfO2's two equal principal values by up to 6%.", "In 16 polar cells VASP, along our DFT code's patterns of shifts, differed on average by 2.9% in the ions' part of ε33, 3.7% in e33 and 0.6% in C33.", "In 3 doped hafnias, the standard deviation between two or three quasi-random arrangements was 0 to 2% in the monoclinic phase's mean static permittivity, 1 to 5% in the polar one's, 18 to 39% in the tetragonal one's and 7 to 43% in e33.", "In 5 doped zirconias, the standard deviation between two or three quasi-random arrangements was 0 to 1% in the monoclinic phase's mean static permittivity, 1 to 10% in the polar one's, 2 to 7% in the tetragonal one's and 3 to 32% in e33."], "doubts": ["Some of these results are doubtful; see the notes after them."], "phases": {"polar orthorhombic (Pca2₁)": {"mean_static_permittivity": {"r²SCAN+rVV10": 22.8, "r²SCAN": 23.7, "PBEsol": 24.2, "LDA": 22.8, "HSE06": 22.8}, "static_permittivity_11_22_33": {"r²SCAN+rVV10": [20.2, 25.0, 23.2], "r²SCAN": [20.7, 26.2, 24.1], "PBEsol": [21.5, 27.0, 24.2], "LDA": [20.4, 25.4, 22.6], "HSE06": [19.8, 25.1, 23.5]}, "mean_optical_permittivity": {"r²SCAN+rVV10": 4.79, "r²SCAN": 4.76, "PBEsol": 5.2, "LDA": 5.23, "HSE06": 4.46}, "e33_C_per_m2": {"r²SCAN+rVV10": -1.59, "r²SCAN": -1.46, "PBEsol": -1.49, "LDA": -1.64, "HSE06": -1.45}, "e31_C_per_m2": {"r²SCAN+rVV10": -1.82, "r²SCAN": -2.17, "PBEsol": -1.75, "LDA": -1.42, "HSE06": -2.22}, "e32_C_per_m2": {"r²SCAN+rVV10": -1.46, "r²SCAN": -1.49, "PBEsol": -1.39, "LDA": -1.33, "HSE06": -1.45}, "e15_C_per_m2": {"r²SCAN+rVV10": -0.26, "r²SCAN": -0.33, "PBEsol": -0.24, "LDA": -0.16, "HSE06": -0.35}, "e24_C_per_m2": {"r²SCAN+rVV10": 0.67, "r²SCAN": 0.65, "PBEsol": 0.71, "LDA": 0.75, "HSE06": 0.55}, "d33_pm_per_V": {"r²SCAN+rVV10": -2.7, "r²SCAN": -2.0, "PBEsol": -2.6, "LDA": -3.3, "HSE06": -2.0}, "d31_pm_per_V": {"r²SCAN+rVV10": -3.5, "r²SCAN": -5.2, "PBEsol": -3.5, "LDA": -1.9, "HSE06": -5.6}, "d32_pm_per_V": {"r²SCAN+rVV10": -1.4, "r²SCAN": -1.3, "PBEsol": -1.4, "LDA": -1.3, "HSE06": -1.1}, "d15_pm_per_V": {"r²SCAN+rVV10": -2.8, "r²SCAN": -3.9, "PBEsol": -2.8, "LDA": -1.7, "HSE06": -4.2}, "d24_pm_per_V": {"r²SCAN+rVV10": 7.3, "r²SCAN": 7.2, "PBEsol": 8.3, "LDA": 8.3, "HSE06": 6.0}, "d33f_pm_per_V": {"r²SCAN+rVV10": -4.27, "r²SCAN": -3.88, "PBEsol": -4.15, "LDA": -4.43, "HSE06": -3.78}, "C11_C22_C33_GPa": {"r²SCAN+rVV10": [372, 400, 378], "r²SCAN": [342, 396, 382], "PBEsol": [357, 384, 366], "LDA": [398, 404, 377], "HSE06": [334, 402, 390]}, "C23_C13_C12_GPa": {"r²SCAN+rVV10": [135, 113, 150], "r²SCAN": [132, 102, 136], "PBEsol": [132, 113, 146], "LDA": [142, 130, 166], "HSE06": [133, 98, 132]}, "C44_C55_C66_GPa": {"r²SCAN+rVV10": [93, 90, 129], "r²SCAN": [91, 83, 123], "PBEsol": [86, 83, 122], "LDA": [92, 93, 132], "HSE06": [93, 81, 123]}, "Hill_bulk_and_shear_moduli_GPa": {"r²SCAN+rVV10": [216, 111], "r²SCAN": [206, 107], "PBEsol": [209, 104], "LDA": [228, 111], "HSE06": [204, 108]}, "gap_eV": {"r²SCAN+rVV10": 4.16, "r²SCAN": 4.17, "PBEsol": 3.67, "LDA": 3.65, "HSE06": 5.36}, "lattice_constants_A": {"r²SCAN+rVV10": [5.255, 5.058, 5.079], "r²SCAN": [5.274, 5.07, 5.095], "PBEsol": [5.251, 5.057, 5.077], "LDA": [5.203, 5.017, 5.033], "HSE06": [5.272, 5.072, 5.096]}, "what_explains_them_in_r²SCAN+rVV10": {"volume_per_cation_site_A3": 33.75, "density_g_per_cm3": 10.242, "by_element": {"La": {"coordination": 6.8, "bond_A": 2.365, "bader_charge_e": 2.15, "mean_born_charge_e": 4.33, "shift_against_O_pm_per_MV_per_cm": 0.98, "shift_against_O_pm_per_percent_of_strain": -2.32}, "Hf": {"coordination": 6.7, "bond_A": 2.134, "bader_charge_e": 2.73, "mean_born_charge_e": 5.22, "shift_against_O_pm_per_MV_per_cm": 0.75, "shift_against_O_pm_per_percent_of_strain": -1.09}, "Ta": {"coordination": 6.5, "bond_A": 2.045, "bader_charge_e": 3.03, "mean_born_charge_e": 6.19, "shift_against_O_pm_per_MV_per_cm": 0.71, "shift_against_O_pm_per_percent_of_strain": -1.08}, "O": {"coordination": 3.3, "bond_A": 2.131, "bader_charge_e": -1.36, "mean_born_charge_e": -2.61}}, "largest_shear_stress_that_the_held_shape_leaves_GPa": 0.9, "anions'_mean_polar_shift_A": 0.282, "effective_polar_frequency_per_cm": 296, "ions'_part_of_the_permittivity_33": {"linear": 18.5, "between fields of ±1 MV/cm": 18.5}, "with_the_ions_clamped": {"e33_C_per_m2": 0.62, "C33_GPa": 444}, "ions'_part_of_e33_C_per_m2": {"linear": -2.21, "between strains of ±0.5%": -2.21}}}, "tetragonal (P4₂/nmc)": {"mean_static_permittivity": {"r²SCAN+rVV10": 34.8, "r²SCAN": 34.0, "PBEsol": 35.4, "LDA": 40.1, "HSE06": 32.4}, "static_permittivity's_principal_values": {"r²SCAN+rVV10": [20.5, 39.2, 44.7], "r²SCAN": [20.7, 39.3, 41.9], "PBEsol": [22.1, 40.2, 44.0], "LDA": [21.8, 37.5, 61.1], "HSE06": [20.6, 36.5, 40.2]}, "mean_optical_permittivity": {"r²SCAN+rVV10": 4.78, "r²SCAN": 4.74, "PBEsol": 5.19, "LDA": 5.23, "HSE06": 4.45}, "Hill_bulk_and_shear_moduli_GPa": {"r²SCAN+rVV10": [195, 61]}, "gap_eV": {"r²SCAN+rVV10": 4.31, "r²SCAN": 4.35, "PBEsol": 3.82, "LDA": 3.77, "HSE06": 5.54}, "lattice_constants_A": {"r²SCAN+rVV10": [5.193, 5.108, 5.1], "r²SCAN": [5.218, 5.12, 5.113], "PBEsol": [5.184, 5.105, 5.1], "LDA": [5.124, 5.065, 5.058], "HSE06": [5.213, 5.119, 5.113]}, "share_of_Hf_and_Zr_with_eight_bonds_of_those_that_vacancies_allow": {"r²SCAN+rVV10": 0.43, "r²SCAN": 0.32, "PBEsol": 0.36, "LDA": 0.5, "HSE06": 0.32}, "what_explains_them_in_r²SCAN+rVV10": {"volume_per_cation_site_A3": 33.82, "density_g_per_cm3": 10.22, "by_element": {"La": {"coordination": 7.5, "bond_A": 2.412, "bader_charge_e": 2.15, "mean_born_charge_e": 4.24, "shift_against_O_pm_per_MV_per_cm": 1.15}, "Hf": {"coordination": 6.5, "bond_A": 2.131, "bader_charge_e": 2.73, "mean_born_charge_e": 5.24, "shift_against_O_pm_per_MV_per_cm": 1.78}, "Ta": {"coordination": 5.7, "bond_A": 2.002, "bader_charge_e": 3.02, "mean_born_charge_e": 6.21, "shift_against_O_pm_per_MV_per_cm": 1.56}, "O": {"coordination": 3.2, "bond_A": 2.132, "bader_charge_e": -1.36, "mean_born_charge_e": -2.62}}, "largest_shear_stress_that_the_held_shape_leaves_GPa": 0.6, "anions'_mean_tetragonal_shift_along_a_b_c_A": [0.28, 0.09, 0.05], "effective_polar_frequency_per_cm": 227, "ions'_part_of_the_permittivity_33": {"linear": 39.3, "between fields of ±1 MV/cm": 41.0}}}, "monoclinic (P2₁/c)": {"mean_static_permittivity": {"r²SCAN+rVV10": 18.9, "r²SCAN": 19.5, "PBEsol": 19.8, "LDA": 18.8, "HSE06": 18.8}, "static_permittivity's_principal_values": {"r²SCAN+rVV10": [15.3, 19.9, 21.5], "r²SCAN": [15.8, 20.3, 22.4], "PBEsol": [16.1, 20.7, 22.8], "LDA": [15.2, 19.7, 21.6], "HSE06": [15.5, 19.4, 21.5]}, "mean_optical_permittivity": {"r²SCAN+rVV10": 4.65, "r²SCAN": 4.6, "PBEsol": 5.02, "LDA": 5.06, "HSE06": 4.31}, "Hill_bulk_and_shear_moduli_GPa": {"r²SCAN+rVV10": [162, 92]}, "gap_eV": {"r²SCAN+rVV10": 4.09, "r²SCAN": 4.08, "PBEsol": 3.57, "LDA": 3.56, "HSE06": 5.24}, "lattice_constants_A": {"r²SCAN+rVV10": [5.277, 5.124, 5.218], "r²SCAN": [5.331, 5.151, 5.208], "PBEsol": [5.297, 5.132, 5.206], "LDA": [5.23, 5.083, 5.175], "HSE06": [5.34, 5.162, 5.197]}, "what_explains_them_in_r²SCAN+rVV10": {"angles_deg": [90.0, 90.0, 98.8], "volume_per_cation_site_A3": 34.86, "density_g_per_cm3": 9.917, "by_element": {"La": {"coordination": 6.7, "bond_A": 2.348, "bader_charge_e": 2.14, "mean_born_charge_e": 4.32, "shift_against_O_pm_per_MV_per_cm": 0.57}, "Hf": {"coordination": 6.7, "bond_A": 2.129, "bader_charge_e": 2.72, "mean_born_charge_e": 5.17, "shift_against_O_pm_per_MV_per_cm": 0.55}, "Ta": {"coordination": 6.5, "bond_A": 2.044, "bader_charge_e": 3.03, "mean_born_charge_e": 6.22, "shift_against_O_pm_per_MV_per_cm": 0.64}, "O": {"coordination": 3.3, "bond_A": 2.129, "bader_charge_e": -1.35, "mean_born_charge_e": -2.59}}, "largest_shear_stress_that_the_held_shape_leaves_GPa": 1.1, "effective_polar_frequency_per_cm": 329, "ions'_part_of_the_permittivity_33": {"linear": 15.1, "between fields of ±1 MV/cm": 15.1}}}}, "changes": {"from": "HfO2, stress-free", "the polar phase's mean static permittivity": {"r²SCAN+rVV10": 1.9, "r²SCAN": 2.1, "PBEsol": 1.9, "LDA": 1.7, "HSE06": 2.0, "methods_agree_on_the_sign": "yes"}, "the polar phase's e33, in C/m²": {"r²SCAN+rVV10": -0.19, "r²SCAN": -0.19, "PBEsol": -0.15, "LDA": -0.17, "HSE06": -0.15, "methods_agree_on_the_sign": "yes"}, "the polar phase's d33 with its plane clamped, in pm/V": {"r²SCAN+rVV10": -0.85, "r²SCAN": -0.78, "PBEsol": -0.73, "LDA": -0.79, "HSE06": -0.67, "methods_agree_on_the_sign": "yes"}, "the tetragonal phase's mean static permittivity": {"r²SCAN+rVV10": -44.8, "r²SCAN": -88.1, "PBEsol": -50.0, "LDA": -16.1, "HSE06": -48.9, "methods_agree_on_the_sign": "yes"}, "the monoclinic phase's mean static permittivity": {"r²SCAN+rVV10": 1.6, "r²SCAN": 1.9, "PBEsol": 1.6, "LDA": 1.3, "HSE06": 1.8, "methods_agree_on_the_sign": "yes"}}, "r²SCAN+rVV10_structure_of_the_polar_phase": {"cell_A": [[10.51, 0.0, 0.0], [0.0, 10.116, 0.0], [0.0, 0.0, 10.158]], "fractional_positions": {"La": "0.9931 0.9986 0.9980; 0.4925 0.5008 0.4997", "Hf": "0.9831 0.9916 0.4992; 0.0143 0.7547 0.7468; 0.0144 0.7566 0.2504; 0.9848 0.4902 0.0008; 0.9830 0.4916 0.5004; 0.0178 0.2597 0.7450; 0.0177 0.2615 0.2550; 0.7640 0.9908 0.7502; 0.7653 0.9891 0.2507; 0.7358 0.7589 0.0025; 0.7344 0.7642 0.5032; 0.7663 0.4907 0.2474; 0.7294 0.2589 0.0014; 0.7354 0.2529 0.4967; 0.4818 0.9907 0.0000; 0.4841 0.9913 0.5029; 0.5136 0.7616 0.7536; 0.5170 0.7617 0.2469; 0.4837 0.4926 0.9996; 0.5141 0.2563 0.7504; 0.2650 0.9885 0.7493; 0.2647 0.9897 0.2499; 0.2339 0.7522 0.9966; 0.2296 0.7605 0.4987; 0.2647 0.4884 0.7510; 0.2652 0.4921 0.2490; 0.2347 0.2611 0.0022; 0.2351 0.2576 0.5004", "Ta": "0.7673 0.4896 0.7527; 0.5143 0.2554 0.2496", "O": "0.8608 0.8446 0.8660; 0.8808 0.8561 0.6233; 0.8675 0.8564 0.3763; 0.8709 0.8430 0.1320; 0.9299 0.5809 0.8128; 0.8087 0.5864 0.5792; 0.9292 0.5896 0.3216; 0.8141 0.5854 0.0674; 0.8589 0.3579 0.8727; 0.8856 0.3579 0.6257; 0.8650 0.3572 0.3765; 0.8835 0.3565 0.1255; 0.9233 0.0969 0.7963; 0.8125 0.0867 0.5614; 0.9312 0.0921 0.3185; 0.8017 0.0967 0.0788; 0.6166 0.8883 0.8773; 0.6309 0.9098 0.6261; 0.6172 0.8932 0.3762; 0.6308 0.8969 0.1247; 0.6855 0.6459 0.8179; 0.5713 0.6869 0.5798; 0.6767 0.6509 0.3307; 0.5685 0.6607 0.0679; 0.6170 0.3977 0.8722; 0.6506 0.3833 0.6353; 0.6199 0.3771 0.3602; 0.6291 0.3927 0.1234; 0.6751 0.1542 0.8291; 0.5623 0.1653 0.5671; 0.6744 0.1548 0.3173; 0.5561 0.1644 0.0771; 0.3671 0.8554 0.8769; 0.3824 0.8577 0.6278; 0.3662 0.8591 0.3759; 0.3869 0.8556 0.1239; 0.4337 0.5905 0.8180; 0.3024 0.5988 0.5804; 0.4254 0.5964 0.2964; 0.3139 0.5834 0.0615; 0.3687 0.3560 0.8778; 0.3728 0.3438 0.6317; 0.3667 0.3438 0.3641; 0.3870 0.3517 0.1266; 0.4304 0.0891 0.8198; 0.3150 0.0862 0.5663; 0.4366 0.0950 0.3143; 0.3119 0.0865 0.0683; 0.1270 0.8796 0.8628; 0.1299 0.8949 0.6215; 0.1132 0.8953 0.3733; 0.1452 0.8783 0.1323; 0.1746 0.6481 0.8235; 0.0573 0.6634 0.5661; 0.1791 0.6570 0.3232; 0.0604 0.6611 0.0671; 0.1147 0.3888 0.8763; 0.1313 0.3964 0.6248; 0.1180 0.3950 0.3780; 0.1337 0.4067 0.1255; 0.1764 0.1517 0.8284; 0.0672 0.1617 0.5679; 0.1828 0.1565 0.3225; 0.0735 0.1822 0.0829"}}, "notes_on_the_results": {"doubts": ["In every method the tetragonal cell has distorted with the cell's own period, and only 32 to 50% of the Hf and Zr that could have eight bonds keep them. That can halve its permittivity."]}, "run_times": ["one phase's search with PET-MAD, and its r²SCAN+rVV10 relaxations in our DFT code, 6 runs (96 atoms): 212 to 869 s each on 8 vCPUs (AMD EPYC).", "r²SCAN+rVV10 relaxations and responses to fields and strains, for 3 phases, in our DFT code (96 atoms): 3,808 s on 16 vCPUs (AMD EPYC).", "the phases relaxed again in r²SCAN, in our DFT code, with steps from PET-MAD (96 atoms): 245 s on 8 vCPUs (AMD EPYC).", "r²SCAN relaxations and responses to fields and strains, for 3 phases, in our DFT code (96 atoms): 2,163 s on 16 vCPUs (AMD EPYC).", "the phases relaxed again in PBEsol, in our DFT code, with steps from PET-MAD (96 atoms): 185 s on 8 vCPUs (AMD EPYC).", "PBEsol relaxations and responses to fields and strains, for 3 phases, in our DFT code (96 atoms): 1,939 s on 16 vCPUs (AMD EPYC).", "the phases relaxed again in LDA, in our DFT code, with steps from PET-MAD (96 atoms): 198 s on 8 vCPUs (AMD EPYC).", "LDA relaxations and responses to fields and strains, for 3 phases, in our DFT code (96 atoms): 1,270 s on 16 vCPUs (AMD EPYC).", "HSE06 relaxations and responses to fields and strains, for 3 phases, in our DFT code (96 atoms): 528 s on one H200."]}